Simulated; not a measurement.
{"formula": "Ca2FeWO6", "space_group": "P2_1/c", "property": "Bader charges", "method": {"name": "r²SCAN+U (U = 2.5 eV on Fe and 3 eV on W), with Bader's analysis of the density", "program": "our DFT code", "known_error": "In our tests on over 100 crystals, our DFT code's and VASP's mean charges of an element differed by 0.01 e in the median, and by about 0.3 e at most, in perchlorates, where our DFT code's match a calculation with all the electrons."}, "notes": ["A Bader charge is not an oxidation state: in a salt it's usually smaller, and in an alloy it also counts how the atoms share the space.", "Our own script averages the atoms' charges, and gives any maximum of the density on a bond between two like atoms of a non-metal or metalloid to those atoms.", "The values leave out spin–orbit coupling.", "The remaining notes are on the crystal's structure and ground state.", "In our tests on oxides, the gap in r²SCAN with a U missed measured ones by 0.5 eV on average, and was about as often too wide as too narrow.", "r²SCAN+U can choose the wrong magnetic order, or give one to a crystal that really has none."], "caution": "The crystal's structure or ground state is in some doubt; see the notes after the results.", "structure": {"cell": {"a": 5.445, "b": 5.675, "c": 9.448, "beta": 126.05}, "sites": [["Ca", "4e", 0.2629, 0.0599, 0.7473], ["Fe", "2a", 0, 0, 0], ["W", "2d", 0.5, 0, 0.5], ["O", "4e", 0.1588, 0.0317, 0.2576], ["O", "4e", 0.261, 0.6847, 0.0471], ["O", "4e", 0.3723, 0.2181, 0.0528]], "relaxed_in": "r²SCAN+U (U = 2.5 eV on Fe and 3 eV on W)", "starting_structure": "a calculated one from the Materials Project"}, "values": {"mean_charges_e": {"Ca": 1.61, "Fe": 1.51, "W": 3.17, "O": -1.32}, "mean_basin_volumes_Å3": {"Ca": 11.4, "Fe": 9.2, "W": 8.4, "O": 12.9}}, "ground_state": {"method": "r²SCAN+U", "program": "our DFT code", "energy_above_hull_meV_per_atom": 0, "magnetic_order": "antiferromagnetic"}, "notes_on_the_results": {"notes": ["The remaining notes are on the crystal's structure and ground state.", "The lowest calculated mixture of competing phases rests on the fitted energy of Fe, with which that metal's compounds are usually off by 0.1 eV for each of its atoms, and seldom by over 0.3. Alloys and other metal-rich compounds of Fe are left out in r²SCAN+U, and one of them might lower the mixture."]}, "run_times": {"this_property": ["Our DFT code, r²SCAN+U single point with Bader charges (40 atoms, 96 k-points, spin-polarised): 79 s on 16 vCPUs (AMD EPYC)."]}}